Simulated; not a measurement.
{"material": "amorphous Si₀.₈Sr₀.₂O₁.₈ on SiGe", "family": "amorphous insulators on silicon, germanium and other cubic channels", "design": {"channel": "SiGe", "host": "Si", "guest": "Sr", "share": 0.2, "nitrogen": 0}, "what": "one periodic stack of amorphous Si₀.₈Sr₀.₂O₁.₈ and SiGe(001), with two interfaces", "formula": "Sr9Ge44O97Si80", "method": "A stack is periodic, with two abrupt interfaces on SiGe(001), and has no native oxide, interlayer, hydrogen or fixed charge. The insulator has just enough extra anions to take the electrons of the faces' cut bonds. The channel is an unstrained, ordered cell of eight atoms, and not a random alloy. The insulator was melted and quenched between the faces by the learned potential PET-MAD, with every mass set to 25 u, under restraints that keep the channel whole, its back bonds free of anions, the anions apart and the film unpolarised. Then r²SCAN relaxed it for up to about eight steps at one k-point, with the channel's inner planes held, and lined up the two sides by the potentials at their atoms. The insulator's edges are medians over 6 cells of the glass alone, which PET-MAD quenched and r²SCAN relaxed. They are from PBE0 with 1/ε∞ of exact exchange, in one snapshot of PET-MAD's zero-point and 300 K vibrations. The channel's edges are HSE06's at r²SCAN's lattice, with the valence edge raised as spin–orbit coupling raises r²SCAN's. The code is our DFT code, but for the channel's lattice and spin–orbit shift and the glass's ε∞, which are VASP's.", "check_against_measurements": {"summary": "This method failed its check, against internal photoemission from one group on 12 channels and photoemission from seven groups on silicon. Between channels, a change in the insulator's conduction edge over the channel's valence edge was 0.68 eV off (root mean square), where 0.5 was allowed and predicting no change gives 0.70. A change of insulator was 0.69 eV off for electrons, against 0.64, and 0.87 for holes, against 0.92. Without silica, both were about twice as far off as predicting no change. Against internal photoemission, the conduction edges of insulators other than silica lay 0.5 eV too low on silicon, on average, and 0.5 eV too high on germanium. Barriers for holes were 0.7 eV too high on average, and Al₂O₃'s and HfO₂'s on silicon 0.9 to 2.3 eV too high. Nine of the alloy channels weren't compared, SiGe among them. The channel's gap, which the barrier for electrons subtracts, is unchecked, as are the density, the permittivity and the bonds.", "properties": {}}, "caveats": ["The potential feels no long-range field, and it sets where the ions near the interface end up, and so the interface's dipole. Melting eight pairs again in r²SCAN moved their mean barriers by up to 0.7 eV, and the standard errors leave that out.", "A stack has a gap if r²SCAN gives it over 0.3 eV at its one k-point. The others are averaged in, and the mean is unsound if they are the majority.", "By our own rule, a cell is partly crystallised if its cations' strongest Bragg peak is over half a perfect crystal's. Glassy ones have 0.15 to 0.4 of it, and some lie between.", "The hybrid's gaps of these glasses can miss those of real films by about 2 eV either way. Silica's is 9.9 eV against a measured 8.9 (Afanas'ev and Stesmans, 2000)."], "this_stack": {"electron_barrier_ev": 2.761, "hole_barrier_ev": 4.553, "r2scan_gap_at_one_k_point_ev": 0.939}, "mean_of_all_stacks": {"electron_barrier_ev": 3.106, "hole_barrier_ev": 4.207, "percent_with_a_gap": 60.0}, "partly_crystallised": false, "strongest_bragg_peak_of_the_cations": 0.184, "mean_atom_of_the_channel_faces": {"bonds_to_insulator_anions": 2.0, "bonds_to_insulator_cations": 0.0, "bonds_along_the_face": 0.0, "share_with_under_four_bonds": 0.0}, "largest_force_left_ev_angstrom": 0.031, "quench_ps": 13.8, "structure_from_learned_potential": {"lattice_angstrom": [[11.106, 0.0, 0.0], [0.0, 11.106, 0.0], [0.0, 0.0, 33.19]], "sites_fractional": [["Si", 0.0196, 0.0115, 0.4195], ["Ge", 0.2208, 0.2283, 0.4225], ["Si", 0.9882, 0.476, 0.4109], ["Ge", 0.2761, 0.7718, 0.4164], ["Si", 0.4691, 0.9907, 0.4275], ["Ge", 0.774, 0.2793, 0.4195], ["Si", 0.5205, 0.5172, 0.424], ["Ge", 0.7229, 0.7312, 0.4167], ["Si", 0.1207, 0.3625, 0.3734], ["Ge", 0.3737, 0.1227, 0.3801], ["Si", 0.1239, 0.8775, 0.3765], ["Ge", 0.3879, 0.6208, 0.3776], ["Si", 0.6188, 0.3793, 0.3791], ["Ge", 0.8784, 0.1218, 0.3791], ["Si", 0.6077, 0.8833, 0.3807], ["Ge", 0.8771, 0.6262, 0.3758], ["Si", 0.9981, 0.2426, 0.3335], ["Ge", 0.2486, 0.0032, 0.335], ["Si", 0.0035, 0.7508, 0.3352], ["Ge", 0.2483, 0.4998, 0.3362], ["Si", 0.5007, 0.2483, 0.3375], ["Ge", 0.7429, 0.9994, 0.3376], ["Si", 0.5035, 0.752, 0.3353], ["Ge", 0.745, 0.4998, 0.335], ["Si", 0.1223, 0.125, 0.2928], ["Ge", 0.3778, 0.375, 0.2928], ["Si", 0.1223, 0.625, 0.2928], ["Ge", 0.3778, 0.875, 0.2928], ["Si", 0.6223, 0.125, 0.2928], ["Ge", 0.8778, 0.375, 0.2928], ["Si", 0.6223, 0.625, 0.2928], ["Ge", 0.8778, 0.875, 0.2928], ["Si", 0.0027, 0.0, 0.251], ["Ge", 0.2472, 0.25, 0.251], ["Si", 0.0027, 0.5, 0.251], ["Ge", 0.2472, 0.75, 0.251], ["Si", 0.5027, 0.0, 0.251], ["Ge", 0.7472, 0.25, 0.251], ["Si", 0.5027, 0.5, 0.251], ["Ge", 0.7472, 0.75, 0.251], ["Si", 0.1223, 0.375, 0.2091], ["Ge", 0.3778, 0.125, 0.2091], ["Si", 0.1223, 0.875, 0.2091], ["Ge", 0.3778, 0.625, 0.2091], ["Si", 0.6223, 0.375, 0.2091], ["Ge", 0.8778, 0.125, 0.2091], ["Si", 0.6223, 0.875, 0.2091], ["Ge", 0.8778, 0.625, 0.2091], ["Si", 0.0027, 0.25, 0.1673], ["Ge", 0.2472, 0.0, 0.1673], ["Si", 0.0027, 0.75, 0.1673], ["Ge", 0.2472, 0.5, 0.1673], ["Si", 0.5027, 0.25, 0.1673], ["Ge", 0.7472, 0.0, 0.1673], ["Si", 0.5027, 0.75, 0.1673], ["Ge", 0.7472, 0.5, 0.1673], ["Si", 0.1223, 0.125, 0.1255], ["Ge", 0.3778, 0.375, 0.1255], ["Si", 0.1223, 0.625, 0.1255], ["Ge", 0.3778, 0.875, 0.1255], ["Si", 0.6223, 0.125, 0.1255], ["Ge", 0.8778, 0.375, 0.1255], ["Si", 0.6223, 0.625, 0.1255], ["Ge", 0.8778, 0.875, 0.1255], ["Si", 0.0058, 0.0002, 0.0841], ["Ge", 0.2463, 0.2517, 0.0837], ["Si", 0.9987, 0.5021, 0.0843], ["Ge", 0.2446, 0.7579, 0.0845], ["Si", 0.5043, 0.9993, 0.0834], ["Ge", 0.7497, 0.2506, 0.0819], ["Si", 0.5051, 0.4997, 0.0854], ["Ge", 0.7474, 0.7512, 0.0834], ["Si", 0.1161, 0.378, 0.0437], ["Ge", 0.3791, 0.125, 0.0435], ["Si", 0.1218, 0.8783, 0.0403], ["Ge", 0.3942, 0.6459, 0.0491], ["Si", 0.6176, 0.3758, 0.0414], ["Ge", 0.8942, 0.1315, 0.0419], ["Si", 0.6269, 0.8795, 0.0407], ["Ge", 0.8811, 0.6286, 0.0421], ["Si", 0.0244, 0.2429, 0.9973], ["Ge", 0.2308, 0.0284, 0.0003], ["Si", 0.9889, 0.7652, 0.9994], ["Ge", 0.2613, 0.514, 0.016], ["Si", 0.5168, 0.2283, 0.0023], ["Ge", 0.7878, 0.9793, 0.0038], ["Si", 0.5188, 0.7441, 0.9998], ["Ge", 0.7223, 0.5303, 0.0035], ["O", 0.5511, 0.587, 0.8558], ["O", 0.0198, 0.452, 0.6222], ["O", 0.0419, 0.7926, 0.8197], ["O", 0.8419, 0.0272, 0.6531], ["O", 0.3689, 0.7078, 0.6609], ["O", 0.9127, 0.3689, 0.5204], ["Si", 0.21, 0.9863, 0.6566], ["Si", 0.7252, 0.2519, 0.594], ["Si", 0.0221, 0.6662, 0.7956], ["O", 0.617, 0.6439, 0.9865], ["O", 0.0628, 0.9974, 0.6593], ["O", 0.263, 0.3325, 0.6509], ["O", 0.2927, 0.2545, 0.5709], ["Si", 0.7314, 0.1051, 0.8357], ["O", 0.1684, 0.9832, 0.8499], ["O", 0.1302, 0.5613, 0.9036], ["O", 0.8555, 0.2815, 0.6127], ["Si", 0.4171, 0.1816, 0.7519], ["O", 0.7828, 0.489, 0.9568], ["Si", 0.9033, 0.7003, 0.7084], ["O", 0.4973, 0.0805, 0.7304], ["O", 0.7886, 0.0352, 0.9503], ["Si", 0.8977, 0.0181, 0.9076], ["O", 0.5087, 0.0741, 0.4633], ["O", 0.3065, 0.1055, 0.7701], ["Si", 0.5732, 0.3225, 0.8166], ["O", 0.5253, 0.6744, 0.7148], ["O", 0.4795, 0.4759, 0.9257], ["Sr", 0.9291, 0.8794, 0.5943], ["O", 0.4054, 0.5971, 0.7938], ["O", 0.9507, 0.5989, 0.6775], ["O", 0.6007, 0.4515, 0.7946], ["O", 0.6326, 0.8833, 0.7431], ["O", 0.1414, 0.159, 0.9861], ["O", 0.3466, 0.504, 0.7013], ["O", 0.8297, 0.0793, 0.7997], ["Si", 0.6192, 0.013, 0.7202], ["O", 0.1577, 0.6028, 0.7918], ["Si", 0.1135, 0.6254, 0.4785], ["O", 0.4276, 0.9195, 0.8914], ["O", 0.3492, 0.7103, 0.5849], ["O", 0.643, 0.3708, 0.5973], ["Si", 0.8372, 0.3683, 0.9348], ["O", 0.081, 0.5248, 0.4449], ["Si", 0.05, 0.2632, 0.7189], ["O", 0.7228, 0.1129, 0.7315], ["Sr", 0.8488, 0.5968, 0.5362], ["O", 0.8864, 0.8508, 0.5293], ["O", 0.3717, 0.2805, 0.72], ["O", 0.3276, 0.5084, 0.8671], ["Si", 0.0136, 0.5949, 0.6324], ["O", 0.4656, 0.4421, 0.5488], ["O", 0.8087, 0.0977, 0.8767], ["O", 0.7066, 0.8994, 0.6054], ["O", 0.9588, 0.9376, 0.4566], ["O", 0.9931, 0.7078, 0.4813], ["Si", 0.2379, 0.2335, 0.6138], ["O", 0.4633, 0.2555, 0.9567], ["O", 0.928, 0.5854, 0.8192], ["Si", 0.6362, 0.7368, 0.7399], ["Si", 0.3826, 0.6452, 0.7046], ["O", 0.7286, 0.2667, 0.9363], ["Si", 0.1568, 0.8868, 0.8162], ["O", 0.6895, 0.429, 0.5215], ["O", 0.7389, 0.2507, 0.4711], ["O", 0.2389, 0.5988, 0.9718], ["Si", 0.6775, 0.1336, 0.9429], ["O", 0.2676, 0.365, 0.9252], ["O", 0.1522, 0.6467, 0.6344], ["Si", 0.7041, 0.0105, 0.6351], ["Si", 0.8537, 0.116, 0.7535], ["O", 0.2653, 0.1028, 0.6353], ["Si", 0.2696, 0.7283, 0.6239], ["Si", 0.3541, 0.8693, 0.9299], ["Sr", 0.128, 0.3365, 0.5265], ["O", 0.6411, 0.5996, 0.5714], ["O", 0.4875, 0.244, 0.7884], ["O", 0.6173, 0.9777, 0.673], ["Si", 0.5455, 0.584, 0.8062], ["O", 0.2615, 0.9694, 0.7022], ["O", 0.1493, 0.3721, 0.7217], ["Si", 0.3928, 0.3821, 0.9498], ["O", 0.8729, 0.4072, 0.8914], ["Si", 0.9854, 0.313, 0.6297], ["Si", 0.2079, 0.4456, 0.8866], ["Si", 0.2833, 0.676, 0.7852], ["Sr", 0.8191, 0.7083, 0.8782], ["Si", 0.7823, 0.3149, 0.5128], ["O", 0.1378, 0.9447, 0.7705], ["O", 0.884, 0.8595, 0.9895], ["O", 0.251, 0.7702, 0.919], ["O", 0.7417, 0.2143, 0.5471], ["Sr", 0.9444, 0.3732, 0.8286], ["O", 0.6212, 0.619, 0.4365], ["O", 0.2973, 0.7086, 0.7374], ["O", 0.6116, 0.0212, 0.8394], ["O", 0.1104, 0.1122, 0.4372], ["O", 0.9236, 0.8255, 0.6833], ["O", 0.0883, 0.2361, 0.6067], ["Sr", 0.5583, 0.7422, 0.6145], ["O", 0.937, 0.2427, 0.7525], ["O", 0.9803, 0.2758, 0.677], ["Si", 0.5728, 0.9521, 0.8832], ["O", 0.5066, 0.3535, 0.8589], ["O", 0.9293, 0.0155, 0.7289], ["Sr", 0.3711, 0.6095, 0.5188], ["O", 0.3738, 0.4141, 0.9968], ["O", 0.4539, 0.4657, 0.4622], ["O", 0.9115, 0.8822, 0.8977], ["O", 0.6286, 0.6873, 0.7862], ["O", 0.0419, 0.7143, 0.957], ["O", 0.8842, 0.3936, 0.4313], ["O", 0.9477, 0.3194, 0.965], ["O", 0.286, 0.9859, 0.9511], ["O", 0.1504, 0.5593, 0.5193], ["Sr", 0.1905, 0.1395, 0.8939], ["O", 0.2771, 0.7974, 0.8116], ["O", 0.7589, 0.6927, 0.7179], ["Si", 0.6011, 0.4638, 0.5608], ["O", 0.1376, 0.35, 0.8609], ["O", 0.6652, 0.1403, 0.6178], ["Si", 0.4675, 0.4842, 0.8771], ["O", 0.4437, 0.8093, 0.9641], ["O", 0.9774, 0.6966, 0.7494], ["O", 0.6529, 0.8392, 0.8909], ["O", 0.0034, 0.1017, 0.9212], ["O", 0.2293, 0.8697, 0.6285], ["O", 0.3782, 0.8785, 0.4393], ["Si", 0.9401, 0.9694, 0.6834], ["Si", 0.9044, 0.8275, 0.483], ["O", 0.6233, 0.1313, 0.9897], ["O", 0.2284, 0.7069, 0.4641], ["O", 0.9374, 0.6664, 0.5996], ["Si", 0.1655, 0.6637, 0.9364], ["O", 0.6958, 0.2474, 0.8262], ["O", 0.5834, 0.0723, 0.9134], ["Sr", 0.4533, 0.2649, 0.5006], ["Si", 0.2085, 0.0362, 0.7425], ["Si", 0.2818, 0.3731, 0.6973], ["O", 0.7778, 0.7786, 0.4646], ["O", 0.2551, 0.2791, 0.4705], ["O", 0.1272, 0.1428, 0.7232]]}, "structure_after_r2scan": {"lattice_angstrom": [[11.106, 0.0, 0.0], [0.0, 11.106, 0.0], [0.0, 0.0, 33.19]], "sites_fractional": [["Si", 0.022, 0.0107, 0.4187], ["Ge", 0.223, 0.2287, 0.4197], ["Si", 0.9894, 0.4735, 0.4093], ["Ge", 0.2771, 0.7733, 0.4138], ["Si", 0.4743, 0.9869, 0.4219], ["Ge", 0.7763, 0.277, 0.4174], ["Si", 0.5238, 0.5211, 0.4191], ["Ge", 0.7268, 0.7327, 0.413], ["Si", 0.1214, 0.3611, 0.3721], ["Ge", 0.3745, 0.1229, 0.3779], ["Si", 0.1238, 0.8765, 0.3758], ["Ge", 0.3858, 0.6231, 0.3755], ["Si", 0.6214, 0.3762, 0.3777], ["Ge", 0.879, 0.1195, 0.3788], ["Si", 0.6112, 0.8796, 0.3778], ["Ge", 0.8816, 0.6268, 0.3753], ["Si", 0.9974, 0.2416, 0.3329], ["Ge", 0.2476, 0.0025, 0.3339], ["Si", 0.0041, 0.7512, 0.3341], ["Ge", 0.2479, 0.4992, 0.3351], ["Si", 0.5008, 0.2484, 0.3359], ["Ge", 0.7442, 0.9989, 0.3361], ["Si", 0.5029, 0.7514, 0.3335], ["Ge", 0.7473, 0.4999, 0.3345], ["Si", 0.1223, 0.125, 0.2928], ["Ge", 0.3778, 0.375, 0.2928], ["Si", 0.1223, 0.625, 0.2928], ["Ge", 0.3778, 0.875, 0.2928], ["Si", 0.6223, 0.125, 0.2928], ["Ge", 0.8778, 0.375, 0.2928], ["Si", 0.6223, 0.625, 0.2928], ["Ge", 0.8778, 0.875, 0.2928], ["Si", 0.0027, 0.0, 0.251], ["Ge", 0.2472, 0.25, 0.251], ["Si", 0.0027, 0.5, 0.251], ["Ge", 0.2472, 0.75, 0.251], ["Si", 0.5027, 0.0, 0.251], ["Ge", 0.7472, 0.25, 0.251], ["Si", 0.5027, 0.5, 0.251], ["Ge", 0.7472, 0.75, 0.251], ["Si", 0.1223, 0.375, 0.2091], ["Ge", 0.3778, 0.125, 0.2091], ["Si", 0.1223, 0.875, 0.2091], ["Ge", 0.3778, 0.625, 0.2091], ["Si", 0.6223, 0.375, 0.2091], ["Ge", 0.8778, 0.125, 0.2091], ["Si", 0.6223, 0.875, 0.2091], ["Ge", 0.8778, 0.625, 0.2091], ["Si", 0.0027, 0.25, 0.1673], ["Ge", 0.2472, 0.0, 0.1673], ["Si", 0.0027, 0.75, 0.1673], ["Ge", 0.2472, 0.5, 0.1673], ["Si", 0.5027, 0.25, 0.1673], ["Ge", 0.7472, 0.0, 0.1673], ["Si", 0.5027, 0.75, 0.1673], ["Ge", 0.7472, 0.5, 0.1673], ["Si", 0.1223, 0.125, 0.1255], ["Ge", 0.3778, 0.375, 0.1255], ["Si", 0.1223, 0.625, 0.1255], ["Ge", 0.3778, 0.875, 0.1255], ["Si", 0.6223, 0.125, 0.1255], ["Ge", 0.8778, 0.375, 0.1255], ["Si", 0.6223, 0.625, 0.1255], ["Ge", 0.8778, 0.875, 0.1255], ["Si", 0.0039, 0.0006, 0.0836], ["Ge", 0.2449, 0.2518, 0.0835], ["Si", 0.9982, 0.5004, 0.0842], ["Ge", 0.2452, 0.7572, 0.0845], ["Si", 0.5029, 0.9989, 0.083], ["Ge", 0.7493, 0.2498, 0.0817], ["Si", 0.5038, 0.499, 0.0852], ["Ge", 0.7473, 0.75, 0.0835], ["Si", 0.1116, 0.3741, 0.0424], ["Ge", 0.3749, 0.1233, 0.0424], ["Si", 0.1189, 0.8751, 0.0399], ["Ge", 0.3901, 0.6412, 0.0479], ["Si", 0.6143, 0.3721, 0.0408], ["Ge", 0.8894, 0.1283, 0.0399], ["Si", 0.6228, 0.8742, 0.0402], ["Ge", 0.8775, 0.6238, 0.0415], ["Si", 0.0217, 0.2379, 0.9956], ["Ge", 0.2261, 0.0246, 0.9995], ["Si", 0.9859, 0.76, 0.9995], ["Ge", 0.2581, 0.5074, 0.0152], ["Si", 0.5134, 0.2246, 0.0013], ["Ge", 0.7858, 0.9694, 0.0036], ["Si", 0.5167, 0.7369, 0.9991], ["Ge", 0.7186, 0.5246, 0.0027], ["O", 0.5377, 0.5705, 0.8522], ["O", 0.0018, 0.435, 0.6191], ["O", 0.0313, 0.7794, 0.8181], ["O", 0.825, 0.0146, 0.6522], ["O", 0.3543, 0.6819, 0.6577], ["O", 0.9134, 0.3669, 0.5183], ["Si", 0.1933, 0.965, 0.6543], ["Si", 0.7141, 0.2375, 0.5921], ["Si", 0.0081, 0.6544, 0.7939], ["O", 0.6149, 0.6384, 0.9839], ["O", 0.0454, 0.9719, 0.6567], ["O", 0.2385, 0.3076, 0.6561], ["O", 0.2605, 0.2568, 0.5751], ["Si", 0.7218, 0.0849, 0.8354], ["O", 0.1588, 0.9742, 0.8463], ["O", 0.1251, 0.5516, 0.9024], ["O", 0.8322, 0.2688, 0.6178], ["Si", 0.4039, 0.1606, 0.7536], ["O", 0.7776, 0.479, 0.9559], ["Si", 0.8901, 0.6827, 0.7062], ["O", 0.4847, 0.0568, 0.7335], ["O", 0.7779, 0.0203, 0.9491], ["Si", 0.8864, 0.9983, 0.9077], ["O", 0.5202, 0.0707, 0.4569], ["O", 0.2851, 0.0902, 0.7677], ["Si", 0.5603, 0.3008, 0.8169], ["O", 0.513, 0.6539, 0.71], ["O", 0.4682, 0.4705, 0.9241], ["Sr", 0.916, 0.8652, 0.5932], ["O", 0.3904, 0.5802, 0.7901], ["O", 0.9484, 0.5849, 0.676], ["O", 0.5803, 0.427, 0.7921], ["O", 0.6249, 0.8593, 0.7377], ["O", 0.1379, 0.1543, 0.9826], ["O", 0.3305, 0.4847, 0.7015], ["O", 0.8148, 0.0512, 0.7986], ["Si", 0.6059, 0.9946, 0.7192], ["O", 0.143, 0.5909, 0.7878], ["Si", 0.1128, 0.6248, 0.4753], ["O", 0.4191, 0.9074, 0.8908], ["O", 0.343, 0.6967, 0.582], ["O", 0.6272, 0.3535, 0.5927], ["Si", 0.8309, 0.3583, 0.9337], ["O", 0.085, 0.517, 0.4435], ["Si", 0.0363, 0.2469, 0.7206], ["O", 0.7106, 0.0934, 0.7305], ["Sr", 0.8423, 0.5892, 0.5331], ["O", 0.8893, 0.8313, 0.5272], ["O", 0.3681, 0.2643, 0.7218], ["O", 0.317, 0.4876, 0.8637], ["Si", 0.0017, 0.5779, 0.6296], ["O", 0.4575, 0.426, 0.5416], ["O", 0.8025, 0.0804, 0.8754], ["O", 0.693, 0.8803, 0.6055], ["O", 0.9641, 0.9407, 0.4574], ["O", 0.9905, 0.7046, 0.473], ["Si", 0.2112, 0.2175, 0.617], ["O", 0.4626, 0.2507, 0.9551], ["O", 0.9156, 0.572, 0.8175], ["Si", 0.6247, 0.7124, 0.7357], ["Si", 0.3687, 0.6255, 0.7023], ["O", 0.7259, 0.2535, 0.935], ["Si", 0.145, 0.8737, 0.814], ["O", 0.6852, 0.4146, 0.5186], ["O", 0.744, 0.2429, 0.4691], ["O", 0.2421, 0.5841, 0.9687], ["Si", 0.6703, 0.1225, 0.9424], ["O", 0.261, 0.3536, 0.9247], ["O", 0.1421, 0.6231, 0.6276], ["Si", 0.688, 0.9962, 0.6334], ["Si", 0.8407, 0.0929, 0.7532], ["O", 0.2475, 0.081, 0.6324], ["Si", 0.2588, 0.7081, 0.6204], ["Si", 0.3471, 0.8591, 0.93], ["Sr", 0.1333, 0.34, 0.5233], ["O", 0.6278, 0.585, 0.5672], ["O", 0.4688, 0.2174, 0.7922], ["O", 0.5971, 0.9733, 0.671], ["Si", 0.5297, 0.5623, 0.8029], ["O", 0.2461, 0.9507, 0.6997], ["O", 0.1409, 0.3487, 0.728], ["Si", 0.3862, 0.3744, 0.9492], ["O", 0.8592, 0.401, 0.8897], ["Si", 0.9646, 0.3005, 0.6327], ["Si", 0.1983, 0.4317, 0.8864], ["Si", 0.2698, 0.6625, 0.7821], ["Sr", 0.8067, 0.6851, 0.8817], ["Si", 0.7856, 0.3062, 0.5113], ["O", 0.1211, 0.9274, 0.7677], ["O", 0.8808, 0.8514, 0.9866], ["O", 0.2439, 0.7611, 0.9181], ["O", 0.751, 0.2051, 0.546], ["Sr", 0.9356, 0.361, 0.8282], ["O", 0.6278, 0.6185, 0.4323], ["O", 0.2862, 0.6957, 0.7342], ["O", 0.6017, 0.0026, 0.8393], ["O", 0.1147, 0.1119, 0.4346], ["O", 0.8987, 0.8081, 0.6804], ["O", 0.0615, 0.2099, 0.6135], ["Sr", 0.5487, 0.7197, 0.6142], ["O", 0.9254, 0.2182, 0.7541], ["O", 0.9618, 0.2827, 0.6812], ["Si", 0.5644, 0.9376, 0.8837], ["O", 0.5016, 0.3375, 0.8599], ["O", 0.9149, 0.9945, 0.7274], ["Sr", 0.3709, 0.6043, 0.5151], ["O", 0.3688, 0.4041, 0.9962], ["O", 0.4561, 0.4717, 0.4576], ["O", 0.8998, 0.8629, 0.8969], ["O", 0.6147, 0.6616, 0.7815], ["O", 0.0407, 0.7016, 0.9582], ["O", 0.8826, 0.3942, 0.4293], ["O", 0.9472, 0.3099, 0.9611], ["O", 0.2796, 0.9768, 0.9504], ["O", 0.1468, 0.5647, 0.5172], ["Sr", 0.1777, 0.1238, 0.8943], ["O", 0.2653, 0.7844, 0.8081], ["O", 0.7454, 0.6638, 0.7136], ["Si", 0.5906, 0.4484, 0.5564], ["O", 0.1245, 0.3358, 0.8617], ["O", 0.6506, 0.1209, 0.6119], ["Si", 0.4567, 0.4696, 0.8756], ["O", 0.4386, 0.8001, 0.9634], ["O", 0.9593, 0.6872, 0.7481], ["O", 0.6431, 0.8238, 0.8914], ["O", 0.9936, 0.0798, 0.9216], ["O", 0.2146, 0.8474, 0.6268], ["O", 0.3794, 0.8797, 0.4356], ["Si", 0.9224, 0.9509, 0.6816], ["Si", 0.9054, 0.8246, 0.48], ["O", 0.617, 0.1241, 0.9889], ["O", 0.2291, 0.7047, 0.4609], ["O", 0.9218, 0.6515, 0.5983], ["Si", 0.1619, 0.6523, 0.9359], ["O", 0.6854, 0.2268, 0.8242], ["O", 0.5762, 0.0609, 0.9126], ["Sr", 0.4726, 0.2671, 0.4872], ["Si", 0.1908, 0.0187, 0.7394], ["Si", 0.2688, 0.352, 0.7012], ["O", 0.7765, 0.7882, 0.4605], ["O", 0.2626, 0.2784, 0.4675], ["O", 0.1095, 0.1228, 0.7179]]}, "definitions": "The barrier for holes is the channel's valence edge less the insulator's, and that for electrons is the insulator's conduction edge less the channel's. By our own rule, the glass's valence edge passes over one filled level for every 20 anions, which in oxides usually puts it 0.2 to 0.7 eV under the highest, and with nitrogen can put it further. Its conduction edge passes over up to as many empty levels that are spread over fewer than ten atoms.", "run_times": ["r²SCAN and HSE06 on the channel's crystal in our DFT code (8 atoms): 40 s on 16 vCPUs (AMD EPYC).", "melt, quench and vibrations of the glass with PET-MAD, 6 runs (112 atoms): 2,653 to 2,902 s each on 4 vCPUs (AMD EPYC).", "r²SCAN relaxation of the glass in our DFT code, 6 runs (112 atoms): 242 to 534 s each on 16 vCPUs (AMD EPYC, Intel Xeon).", "levels of the glass in our DFT code, once with HSE06 and twice with dielectric-dependent PBE0, 6 runs (112 atoms): 227 to 497 s each on 16 vCPUs (AMD EPYC, Intel Xeon).", "melt and quench of the insulator on the channel with PET-MAD, 10 runs (230 atoms): 450 to 1,558 s each on 16 vCPUs (AMD EPYC, Intel Xeon).", "r²SCAN relaxation of the stack in our DFT code, 10 runs (230 atoms): 196 to 459 s each on 16 vCPUs (AMD EPYC, Intel Xeon)."]}